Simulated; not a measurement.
{"material": "amorphous Al₆₁Si₃₂Hf₇ oxide", "family": "amorphous high-κ oxides", "design": {"base": "Al", "second": "Hf", "second_percent": 7, "third": "Si", "third_percent": 32, "fourth": null, "fourth_percent": 0, "nitrogen": 0}, "nominal_atomic_percent": {"Al": 22.63, "Hf": 2.6, "O": 62.89, "Si": 11.87}, "method": "One cell of this glass, which learned potentials quenched from the melt and DFT then relaxed. One cell's values scatter about the glass's. Springs kept the hot anions from pairing. So fast a quench leaves more disorder than a real glass has, and the composition may really crystallise or unmix. VASP then calculated the cells in r²SCAN+rVV10 at one k-point, without spin. A cell counts as relaxed if no force is over 0.15 eV/Å. A learned potential proposes how the ions follow a strain or a field, and directions in which it slides are pinned. That can leave one cell's modulus a fifth too high. The moduli are Voigt's averages, an upper bound. Neighbours are counted within 1.32 times the cation's usual distance to its three nearest anions, and their means are over the cations. The mean bond length averages each kind of bond's median. The formation energy is from the elements' crystals and molecules, whose runs had their own cutoff and k-meshes, with no correction. The electrons' responses are plain r²SCAN's. The spectrum is of independent electrons on a finer mesh, with the empty bands raised by HSE06's shift. Tauc's line is fitted where α is 30,000 to 200,000 per cm, and no gap is given where it ends well below the cells' lowest transitions. The index is at 633 nm, from ε∞ in a finite field, with that spectrum's dispersion.", "check_against_measurements": {"summary": "Against measurements on dense films and bulk glasses of oxides and oxynitrides, this method's mean error, and its root-mean-square error in a change, were: density 1% low and 5% (45 cases); Young's modulus 18% low and 21% (29 cases); index 1% high and 3% (34 cases); dielectric constant κ 3% low and 37% (76 cases); Tauc gap 13% low and 23% (31 cases, and 1 with no value). Over amorphous materials of all sorts, they were 1% high and 2% for 50 bond lengths, and 1% high and 13% for 53 coordination numbers. No formation energy or thermal conductivity was compared.", "properties": {"density": {"bar": "met", "least_change_taken_as_resolved": "12%"}, "Young's modulus": {"bar": "missed, with an error in a change of 21% (23% among films), against a bar of 11% and 64% for predicting no change", "least_change_taken_as_resolved": "26%"}, "refractive index": {"bar": "missed, with an error in a change of 4.1% among films, against a bar of 3.5% and 19% for predicting no change", "least_change_taken_as_resolved": "7%"}, "dielectric constant κ": {"bar": "missed, with an error in a change of 37% (45% among films), against a bar of 15% and 90% for predicting no change", "least_change_taken_as_resolved": "57%"}, "Tauc gap": {"bar": "missed, with an error in a change of 23%, against a bar of 9% and 39% for predicting no change", "least_change_taken_as_resolved": "26%"}, "mean bond length": {"bar": "missed, with an error in a change of 2.7% among films, against a bar of 2% and 22% for predicting no change", "least_change_taken_as_resolved": "4%"}, "mean coordination number": {"bar": "missed, with an error in a change of 13% (15% among films), against a bar of 10% and 69% for predicting no change", "least_change_taken_as_resolved": "17%"}}}, "atoms_in_the_cell": {"Al": 22, "Hf": 2, "O": 61, "Si": 12}, "density_g_per_cm3": 3.058, "youngs_modulus_gpa": 88.171, "mean_coordination": 4.361, "mean_bond_length_angstrom": 1.776, "formation_energy_ev_per_atom": -3.092, "bulk_modulus_gpa": 53.542, "shear_modulus_gpa": 35.972, "failures": [], "structure_from_the_learned_potential": {"cubic_cell_side_angstrom": 10.812, "positions_angstrom": {"Al": [[8.141, 3.998, 6.825], [4.651, 4.331, 2.974], [3.817, 2.947, 10.686], [8.957, 2.01, 0.783], [2.438, 4.774, 9.156], [3.783, 9.202, 7.102], [8.574, 4.689, 9.674], [10.508, 0.854, 6.939], [10.537, 5.225, 5.636], [6.928, 8.45, 6.26], [7.661, 0.625, 6.201], [10.279, 10.673, 4.201], [2.328, 0.503, 5.597], [5.344, 10.702, 4.718], [1.564, 7.21, 7.546], [1.148, 9.994, 8.514], [1.435, 4.561, 3.609], [1.927, 10.424, 0.826], [3.914, 9.306, 2.178], [3.962, 0.011, 9.829], [6.411, 9.649, 8.64], [9.79, 10.27, 10.04]], "Hf": [[9.557, 7.151, 8.266], [7.253, 1.683, 9.06]], "O": [[0.014, 5.72, 3.941], [7.278, 7.329, 1.27], [5.069, 5.638, 7.35], [1.969, 9.244, 2.239], [5.801, 2.446, 10.379], [9.363, 0.35, 5.63], [3.886, 10.437, 5.761], [6.873, 9.949, 5.314], [6.995, 4.74, 0.538], [0.082, 6.473, 6.8], [1.995, 7.373, 3.964], [3.024, 9.938, 8.578], [9.109, 4.348, 5.467], [10.596, 2.626, 0.861], [6.792, 3.961, 8.495], [7.48, 2.439, 1.712], [4.246, 7.666, 2.667], [1.871, 1.052, 1.717], [0.158, 2.472, 6.664], [5.518, 8.838, 7.347], [0.425, 8.385, 8.322], [0.585, 4.954, 1.789], [3.161, 1.467, 10.186], [3.628, 9.896, 0.515], [6.139, 1.457, 5.354], [8.175, 6.459, 9.789], [1.146, 2.939, 3.313], [7.968, 2.215, 7.132], [8.772, 5.558, 2.284], [2.767, 7.954, 6.6], [9.137, 8.633, 10.212], [2.68, 2.15, 5.861], [4.58, 3.226, 4.281], [8.979, 5.09, 7.97], [6.53, 8.614, 9.988], [0.004, 7.461, 2.041], [4.327, 6.116, 4.902], [8.557, 0.568, 10.618], [1.218, 10.7, 6.808], [2.117, 6.387, 8.94], [1.384, 4.447, 5.448], [10.283, 0.127, 8.494], [8.278, 8.196, 7.329], [3.06, 5.219, 3.018], [10.108, 0.876, 2.738], [8.477, 2.952, 10.073], [2.054, 3.76, 7.872], [4.864, 2.971, 7.131], [10.296, 4.883, 10.288], [6.699, 6.932, 5.513], [0.759, 10.143, 10.397], [6.085, 5.351, 2.837], [6.426, 4.301, 5.681], [2.047, 3.931, 10.72], [5.574, 0.242, 9.245], [4.774, 3.451, 1.43], [4.773, 10.408, 3.154], [10.667, 9.012, 4.04], [7.55, 10.755, 7.866], [1.174, 0.514, 4.235], [4.195, 4.253, 9.422]], "Si": [[0.854, 1.475, 2.847], [7.23, 5.797, 1.812], [1.607, 3.158, 6.485], [5.42, 2.924, 5.591], [10.296, 5.988, 2.438], [3.454, 6.734, 3.676], [5.232, 4.222, 8.146], [0.458, 4.017, 0.414], [6.376, 3.224, 0.862], [5.631, 5.822, 5.823], [7.752, 7.813, 10.592], [0.941, 8.304, 3.111]]}}, "structure_relaxed_by_dft": {"cubic_cell_side_angstrom": 10.712, "positions_angstrom": {"Al": [[8.131, 3.936, 6.642], [4.596, 4.286, 2.988], [3.746, 2.822, 10.657], [8.876, 1.838, 0.974], [2.447, 4.731, 9.131], [3.739, 9.094, 6.946], [8.383, 4.548, 9.566], [10.382, 0.894, 6.855], [10.466, 5.219, 5.551], [6.902, 8.351, 6.131], [7.582, 0.629, 6.124], [10.111, 10.612, 4.074], [2.249, 0.495, 5.426], [5.3, 10.6, 4.608], [1.544, 7.137, 7.53], [1.139, 9.942, 8.402], [1.419, 4.577, 3.565], [2.072, 10.618, 0.691], [3.893, 9.237, 2.111], [3.993, 10.638, 9.659], [6.43, 9.485, 8.48], [9.737, 10.143, 9.957]], "Hf": [[9.45, 7.049, 8.255], [7.211, 1.62, 9.021]], "O": [[0.056, 5.786, 3.886], [7.166, 7.253, 1.296], [5.087, 5.574, 7.358], [1.992, 9.318, 2.167], [5.706, 2.281, 10.374], [9.258, 0.422, 5.517], [3.801, 10.298, 5.585], [6.84, 9.845, 5.191], [6.889, 4.628, 0.592], [0.071, 6.393, 6.79], [1.998, 7.421, 3.886], [3.004, 9.847, 8.411], [9.066, 4.316, 5.287], [10.513, 2.582, 0.976], [6.741, 3.872, 8.612], [7.376, 2.337, 1.835], [4.272, 7.626, 2.664], [1.923, 1.244, 1.745], [0.168, 2.522, 6.676], [5.471, 8.742, 7.185], [0.405, 8.33, 8.268], [0.616, 4.96, 1.726], [3.071, 1.298, 10.175], [3.677, 9.764, 0.444], [6.057, 1.421, 5.328], [8.056, 6.335, 9.738], [0.862, 3.009, 3.384], [7.909, 2.209, 7.069], [8.726, 5.522, 2.235], [2.736, 7.81, 6.524], [9.057, 8.496, 10.117], [2.66, 2.114, 5.786], [4.495, 3.223, 4.32], [8.824, 5.017, 7.859], [6.438, 8.505, 9.876], [0.053, 7.459, 1.91], [4.287, 6.084, 4.915], [8.468, 0.465, 10.586], [1.167, 10.607, 6.672], [2.079, 6.343, 8.953], [1.419, 4.468, 5.401], [10.177, 0.165, 8.414], [8.135, 8.108, 7.339], [3.037, 5.207, 3.006], [9.879, 0.882, 2.566], [8.39, 2.838, 10.13], [2.166, 3.764, 7.784], [4.855, 2.904, 7.172], [10.161, 4.763, 10.135], [6.708, 6.812, 5.43], [0.804, 10.135, 10.297], [6.038, 5.278, 2.89], [6.389, 4.222, 5.683], [2.01, 3.805, 10.627], [5.565, 0.203, 9.054], [4.689, 3.356, 1.485], [4.778, 10.386, 3.019], [10.524, 8.966, 3.907], [7.552, 10.635, 7.763], [1.052, 0.597, 4.097], [4.167, 4.175, 9.442]], "Si": [[0.711, 1.61, 2.698], [7.157, 5.713, 1.831], [1.632, 3.165, 6.426], [5.34, 2.872, 5.612], [10.235, 6.008, 2.373], [3.439, 6.723, 3.67], [5.217, 4.166, 8.183], [0.427, 3.966, 0.407], [6.3, 3.099, 0.933], [5.603, 5.753, 5.808], [7.645, 7.708, 10.514], [0.964, 8.336, 2.982]]}}, "run_times": ["melt and quench on the learned potential PET-MAD-S 1.6 (with VASP's single points, to correct its pressure), 6 runs (97 to 102 atoms): 7,499 to 8,153 s each on 4 vCPUs (AMD EPYC).", "r²SCAN+rVV10 relaxation in VASP, 6 runs (97 to 102 atoms): 206 to 538 s each on 16 vCPUs (AMD EPYC, Intel Xeon).", "r²SCAN response to a field in VASP, 4 runs (97 to 102 atoms): 545 to 1,088 s each on 16 vCPUs (AMD EPYC, Intel Xeon).", "r²SCAN+rVV10 force constants in VASP, 4 runs (97 to 102 atoms): 439 to 775 s each on 16 vCPUs (AMD EPYC).", "r²SCAN+rVV10 elastic constants in VASP, 6 runs (97 to 102 atoms): 510 to 954 s each on 16 vCPUs (AMD EPYC, Intel Xeon).", "HSE06 levels in VASP, 4 runs (97 to 102 atoms): 84 to 117 s each on 16 vCPUs (AMD EPYC, Intel Xeon).", "r²SCAN optical spectrum in VASP, 4 runs (97 to 102 atoms): 301 to 527 s each on 16 vCPUs (AMD EPYC, Intel Xeon)."]}